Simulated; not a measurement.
{"formula": "HgAuBr4", "space_group": "C2/c", "property": "band gap", "method": {"name": "HSE06, without phonons or spin–orbit coupling", "program": "dft", "known_error": "We have no test on such magnets, and in our tests on 44 magnetic insulators of 3d metals HSE06 missed the measured gap by 0.7 eV on average."}, "notes": ["Whether the gap is direct is judged in the zone of the magnetic cell, which is twice as large as the crystal's primitive cell and folds its bands.", "HSE06 with spin–orbit coupling isn't set up here for magnets.", "Spin–orbit coupling, which is left out, may change this gap.", "The remaining notes are on the crystal's structure and ground state.", "r²SCAN+rVV10 can choose the wrong magnetic order, or give one to a crystal that really has none."], "caution": "The crystal's structure or ground state is in some doubt; see the notes after the results.", "values": {"band_gap_eV": 1.28, "gap_type": "indirect", "least_direct_gap_eV": 1.45, "band_gap_with_spin_orbit_eV": null, "sizes_of_the_largest_moments_within_atomic_spheres_μB": {"Au": 0.39, "Br": 0.12}}, "structure": {"cell": {"a": 7.717, "b": 14.612, "c": 7.426, "beta": 121.42}, "sites": [["Hg", "4e", 0, 0.0767, 0.25], ["Au", "4e", 0, 0.5683, 0.25], ["Br", "8f", 0.2332, 0.307, 0.7512], ["Br", "8f", 0.2511, 0.0571, 0.7279]], "relaxed_in": "r²SCAN+rVV10", "starting_structure": "a calculated one from the Alexandria database"}, "ground_state": {"method": "r²SCAN+rVV10", "program": "dft", "energy_above_hull_meV_per_atom": 42, "band_gap_eV": 0.5, "band_gap_with_spin_orbit_eV": 0.5, "magnetic_order": "antiferromagnetic"}, "notes_on_the_results": {"notes": ["The remaining notes are on the crystal's structure and ground state.", "In its magnetic order, a distortion strains the crystal by up to 0.8% and shifts atoms by up to 0.03 Å, which is averaged out in the structure that is given."]}, "run_times": {"this_property": ["HSE06 single point with band energies (24 atoms, 12 k-points, bands at 11 k-points, spin-polarised): 83 s on 32 vCPUs (Intel Xeon)."]}}